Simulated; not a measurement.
{"formula": "MnCo2Sn3", "space_group": "Cmmm", "property": "phonon-limited electrical resistivity", "method": {"name": "Harmonic phonons and their coupling to each spin's electrons by linear response in PBEsol, without spin–orbit coupling, and then the Boltzmann equation with the spins held in the ground state's order, whose result our own script scales to the converged plasma energies", "program": "dft", "known_error": "It leaves out magnons and disorder of the spins, and in our tests it gave 0.24 to 0.79 times the measured resistivities of seven magnets that are ordered at 300 K, and Fe's current a polarisation of 21%, against 77% measured in a film (arXiv:2412.20531)."}, "notes": ["The mesh of phonons stands for a supercell 14 Å wide.", "The resistivity that is given without an axis is the inverse of the conductivity's mean over directions, any mean free path is a mean too, and each plasma energy a root mean square.", "Magnons and disorder of the spins are left out. They add to the resistivity and mix the two spins' currents, the more so the nearer the ordering temperature is, which isn't calculated here.", "A magnet's phonons are interpolated plainly, with no correction from the mesh for the Fermi surface, which can put λ a fifth or more off.", "These numbers are for spins that are held in order, which can itself make directions differ. If the real crystal orders only below 300 K, or not at all, then at 300 K its current isn't polarised, and any disordered moments may scatter more than the phonons do.", "It's in PBEsol since we don't run r²SCAN's linear response on magnets.", "The remaining notes are on the crystal's structure and ground state.", "r²SCAN puts the magnetic metals Cr, Fe and Co too low in energy beside many of their compounds, so one that has been made can seem unstable, most of all where that element is among its competing phases. r²SCAN puts grey tin, the reference for Sn, about 0.1 eV per atom too far below white tin, the metal (against the real difference in Mehl et al., arXiv:2010.07168). So a metal's formation energy can be about 0.1 eV too high for each Sn atom, as our fit to measured intermetallics also finds, with a wide scatter. That changes its energy above the hull only where elemental Sn is a competing phase.", "A non-collinear magnetic order, of which none was calculated, may be lower.", "r²SCAN can give a metal moments that are too large, or that the real one lacks, and can choose the wrong order."], "caution": "Some of these results are doubtful; see the notes after them.", "values": {"resistivity_300K_microohm_cm": 50, "principal_resistivity_300K_microohm_cm": [20, 150, 240], "current_weighted_mean_free_path_300K_nm": 5.5, "size_of_the_currents_spin_polarisation_percent": 0, "carriers_by_spin": {"each": {"plasma_energy_eV": 1.8, "states_at_fermi_level_per_eV_per_atom": 0.25, "electron_phonon_coupling_lambda": 0.34, "transport_electron_phonon_coupling": 0.31}}}, "structure": {"cell": {"a": 5.464, "b": 8.919, "c": 4.401}, "sites": [["Mn", "2a", 0, 0, 0], ["Co", "4e", 0.25, 0.25, 0], ["Sn", "2b", 0.5, 0, 0], ["Sn", "4j", 0, 0.1754, 0.5]], "relaxed_in": "r²SCAN", "starting_structure": "a calculated one from the Open Quantum Materials Database"}, "ground_state": {"method": "r²SCAN", "program": "dft", "energy_above_hull_meV_per_atom": 83, "magnetic_order": "antiferromagnetic"}, "notes_on_the_results": {"notes": ["The values aren't for the structure given, but for the one to which it relaxes again in PBEsol, where its volume is 4.5% smaller. The moments within its atoms' spheres are 42% below the ground state's.", "The two spins conduct alike along every direction, so the current isn't polarised.", "Any mean free path isn't scaled to the converged plasma energies, and its convergence wasn't checked. With an eighth of the points on the mesh for the Fermi surface, the resistivity differs by up to 20%. For any spin that carries much of the current, the full mesh's density of states is within 3% of the converged one. The phonons' own mesh wasn't refined. At q = (0, 1, 0), q = (0.25, −0.75, 0.25) and q = (0.5, −0.5, 0) in the reciprocal axes of the cell that is given, where a distortion would double the magnetic cell, the phonons are merely interpolated, so an instability there could be missed.", "The remaining notes are on the crystal's structure and ground state.", "In its magnetic order, a distortion strains the crystal by up to 0.2% and shifts atoms by up to 0.06 Å, which is averaged out in the structure that is given."]}, "run_times": {"this_property": ["PBEsol single point (12 atoms, 45 k-points, spin-polarised): 12 s on 4 vCPUs (AMD EPYC).", "PBEsol relaxation, 3 runs (12 atoms, spin-polarised): from 21 s (180 k-points, 3 steps) to 33 s (490 k-points, 3 steps) on 16 vCPUs (AMD EPYC), summing to 77 s.", "PBEsol DFPT electron–phonon coupling with its ground state and Boltzmann resistivity (12 atoms, 96 k-points, 12-point q-mesh, 2,592-point fine k- and q-mesh, spin-polarised): 1.9 h on 60 vCPUs (Intel Xeon).", "Together these used 113 vCPU-hours."]}}